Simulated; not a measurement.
{"formula": "Li2Mg2PdPtSn2", "space_group": "P-4m2", "property": "band gap", "method": {"name": "HSE06, without phonons or spin–orbit coupling", "program": "dft", "known_error": "In our tests HSE06 closed several narrow gaps, of up to 0.3 eV, and an optical one of 0.75 eV. A zero can also be false where the real crystal has a lower symmetry."}, "structure": {"cell": {"a": 4.557, "c": 6.455}, "sites": [["Li", "1a", 0, 0, 0], ["Li", "1c", 0.5, 0.5, 0.5], ["Mg", "2g", 0, 0.5, 0.2531], ["Pd", "1b", 0.5, 0.5, 0], ["Pt", "1d", 0, 0, 0.5], ["Sn", "2g", 0, 0.5, 0.7509]], "relaxed_in": "r²SCAN", "starting_structure": "a calculated one from the Open Quantum Materials Database"}, "values": {"band_gap_eV": 0.0, "band_gap_with_spin_orbit_eV": null}, "ground_state": {"method": "r²SCAN", "program": "dft", "energy_above_hull_meV_per_atom": 3, "band_gap_eV": 0.0, "band_gap_with_spin_orbit_eV": 0.0, "magnetic_order": "none"}, "notes_on_the_results": {"notes": ["HSE06 with spin–orbit coupling wasn't run, since so plain a metal would have no gap with it either."]}, "run_times": {"this_property": ["HSE06 single point with band energies (8 atoms, 108 k-points, bands at 6 k-points): 28 s on 16 vCPUs (Intel Xeon)."]}}